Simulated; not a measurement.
{"formula": "Rb2SnO2", "space_group": "P2_12_12_1", "property": "Seebeck coefficient against doping and temperature", "of": {"carriers": "electrons"}, "method": {"name": "Boltzmann equation at a constant relaxation time, on HSE06's bands with spin–orbit coupling, as our own script fitted them to its levels and r²SCAN's", "program": "The DFT code and BoltzTraP2 26.3.1", "known_error": "In our only tests with gaps over 1 eV in r²SCAN, on three oxides and TiCoSb, whose gaps reach 2.2 eV, it fell short of all 14 measured coefficients, typically by a third. Our checks add no k-points between the lines that a note describes, so a value can occasionally be off by several times what they show, above all where many bands cross near an edge, as in a supercell."}, "notes": ["Each mass is that of one parabolic band with as many electrons and the same conductivity or Seebeck coefficient.", "The values without an axis are for grains of all orientations side by side.", "While one sign of carrier conducts, the coefficient depends on how the relaxation time changes with energy, and not on its length. The second set of values has scattering in proportion to the density of states, which in doped crystals missed measurements by more, nearly always falling short, and sometimes had the wrong sign.", "The highest power factor is sought among the dopings of 10¹⁷ to 10²¹ per cm³ that give the coefficient the carriers' own sign, and leave the Fermi level within 0.5 eV of the gap.", "Doping only moves the Fermi level in the static crystal's bands, which is crude at 10²¹ per cm³. Phonon drag and polarons are left out, and whether the crystal can be so doped or so heated isn't calculated.", "The remaining notes are on the crystal's structure and ground state.", "The gap in r²SCAN is typically 20 to 30% too narrow, by our tests."], "structure": {"cell": {"a": 5.776, "b": 7.503, "c": 11.277}, "sites": [["Rb", "4a", -0.0092, 0.107, 0.417], ["Rb", "4a", -0.0055, 0.6443, 0.7615], ["Sn", "4a", -0.0056, 0.6105, 0.4421], ["O", "4a", -0.0171, 0.4169, 0.564], ["O", "4a", 0.1527, 0.8028, 0.5475]], "relaxed_in": "r²SCAN", "starting_structure": "a measured one from the Crystallography Open Database"}, "values": {"net_doping_per_cm3": [1e+18, 1e+19, 1e+20, 1e+21], "seebeck_coefficient_microvolt_per_K": {"300 K": [-575, -379, -202, -75], "600 K": [-686, -488, -295, -116], "900 K": [-732, -533, -336, -144]}, "seebeck_coefficient_with_scattering_by_density_of_states_microvolt_per_K": {"300 K": [-494, -297, -119, -57], "600 K": [-610, -412, -223, -83], "900 K": [-673, -475, -281, -108]}, "seebeck_coefficient_by_axis_microvolt_per_K": {"a": {"300 K": [-586, -390, -213, -74], "600 K": [-693, -495, -300, -117], "900 K": [-732, -534, -336, -141]}, "b": {"300 K": [-560, -364, -187, -84], "600 K": [-681, -483, -291, -120], "900 K": [-732, -534, -338, -149]}, "c": {"300 K": [null, null, null, null], "600 K": [null, null, null, null], "900 K": [null, null, null, -149]}}, "conductivity_over_relaxation_time_1e18_per_ohm_m_s": {"300 K": [0.02, 0.2, 1.9, 15], "600 K": [0.017, 0.16, 1.6, 14], "900 K": [0.014, 0.14, 1.4, 12]}, "conductivity_over_relaxation_time_by_axis_1e18_per_ohm_m_s": {"a": {"300 K": [0.032, 0.32, 3.1, 28], "600 K": [0.029, 0.28, 2.8, 25], "900 K": [0.025, 0.25, 2.5, 22]}, "b": {"300 K": [0.022, 0.22, 1.9, 15], "600 K": [0.017, 0.17, 1.6, 14], "900 K": [0.014, 0.14, 1.4, 12]}, "c": {"300 K": [null, null, null, null], "600 K": [null, null, null, null], "900 K": [null, null, null, 2.7]}}, "fermi_level_above_the_conduction_band_bottom_eV": {"300 K": [-0.1, -0.04, 0.03, 0.15], "600 K": [-0.28, -0.16, -0.03, 0.13], "900 K": [-0.47, -0.29, -0.11, 0.1]}, "conductivity_mass_in_electron_masses": {"300 K": [1.4, 1.4, 1.5, 1.8], "600 K": [1.7, 1.7, 1.7, 2.0], "900 K": [2.0, 2.0, 2.0, 2.3]}, "seebeck_mass_in_electron_masses": {"300 K": [1.9, 1.9, 2.1, 2.6], "600 K": [2.2, 2.2, 2.3, 2.2], "900 K": [2.1, 2.1, 2.1, 1.9]}, "highest_power_factor_over_relaxation_time_1e10_W_per_m_K2_s": {"300 K": 10, "600 K": 21, "900 K": 27}, "doping_at_that_power_factor_per_cm3": {"300 K": 5e+20, "600 K": 5e+20, "900 K": 7e+20}, "seebeck_coefficient_at_that_power_factor_microvolt_per_K": {"300 K": -112, "600 K": -163, "900 K": -179}, "gap_of_these_bands_eV": 3.02}, "ground_state": {"method": "r²SCAN", "program": "dft", "energy_above_hull_meV_per_atom": 0, "magnetic_order": "none"}, "notes_on_the_results": {"notes": ["The bands are r²SCAN's, corrected by a fit to HSE06's own levels at 35 k-points. Near the edges the fit misses a point that is left out of it by about 4 meV, on average.", "The bands have a gap of 3.02 eV, against a gap of 2.54 eV in r²SCAN with spin–orbit coupling.", "Within 0.3 eV of their bottom, the conduction bands have minima at Γ (one valley), at the zone-boundary point k = (0, 0, 0.5) (one valley, 0.10 eV higher) and at the zone-boundary point k = (0, 0.5, 0) (one valley, in one spin–orbit branch, 0.18 eV higher). Here k is in the reciprocal axes of the conventional cell. Valleys with a barrier of under 15 meV between them count as one. Where the coupling parts the spins, a valley that is named for a point may lie beside it. Where two bands cross, the interpolation can make the crossing look like a valley.", "The sums count the calculated bands' states within 1.2 eV of the band edges, with BoltzTraP2's limit on the Fermi function's argument (fd._FD_XMAX) set to 60. For the second set, our script finds the mean squared velocity at each energy in bins of 0.005 meV, on up to eight randomly shifted k-meshes.", "BoltzTraP2 interpolated the bands from 432 k-points that symmetry leaves distinct, and misses further points near the edges by about 1 meV. The crystal's lattice planes lie up to 11.3 Å apart, so each k-point near a band edge was put on a line of 16 across the zone, at right angles to those planes. As a check, the sums were repeated with lines of half as many, and with a Fourier series that is smoother from one line to the next, each time with other random shifts. That changes the given tables of Seebeck coefficients and conductivities by 5% or less, with a coefficient's size taken as at least 86 μV/K and at most 500. Any that it changes by over 5%, or doesn't give, is null, as is an axis's coefficient wherever its conductivity is. So is any mass or power factor that rests on one, or itself changes by over 10%, or whose best doping isn't settled."]}, "run_times": {"this_property": ["r²SCAN+SOC single point with band energies, 6 runs (20 atoms, 16 k-points): from 28 s (bands at 5 k-points) to 2.9 min (bands at 71 k-points) on 16 vCPUs, summing to 6.0 min.", "Gaussian-process model of a hybrid's correction to the bands, 3 runs: 1 to 2 s each on 4 vCPUs (AMD EPYC), summing to 5 s.", "HSE06+SOC single point with band energies, 3 runs (20 atoms, 8 k-points, light settings): from 3.7 min to 5.0 min (both of those: bands at 9 k-points) on 32 vCPUs (Intel Xeon), summing to 14 min.", "r²SCAN+SOC single point with band energies, 4 runs (20 atoms, 16 k-points): from 2.1 min (bands at 86 k-points) to 14 min (bands at 85 k-points) on 16 vCPUs (Intel Xeon), summing to 24 min.", "BoltzTraP2, band interpolation and Boltzmann transport, 3 runs (20 atoms, 20 bands): from 15 s (234 irreducible k-points) to 22 s (432 irreducible k-points) on 4 vCPUs (AMD EPYC), summing to 54 s.", "BoltzTraP2, band interpolation and search for valleys (20 atoms, 20 bands, 97 irreducible k-points): 3 s on 4 vCPUs (AMD EPYC).", "Together these used 15 vCPU-hours."]}}